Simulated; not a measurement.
{"formula": "Rb2Se3", "space_group": "Cmc2_1", "property": "Seebeck coefficient against doping and temperature", "of": {"carriers": "electrons"}, "method": {"name": "Boltzmann equation at a constant relaxation time, on HSE06's bands with spin–orbit coupling, as our own script fitted them to its levels and r²SCAN's", "program": "The DFT code and BoltzTraP2 26.3.1", "known_error": "In our tests on 16 doped crystals with gaps under 1 eV in r²SCAN, it missed 66 measured coefficients by 20 μV/K in the median, and nine in ten by under 70."}, "notes": ["BoltzTraP2 interpolated the bands from 243 k-points that symmetry leaves distinct, and misses further points near the edges by about 1 meV.", "Each mass is that of one parabolic band with as many electrons and the same conductivity or Seebeck coefficient.", "While one sign of carrier conducts, the coefficient depends on how the relaxation time changes with energy, and not on its length. The second set of values has scattering in proportion to the density of states, which in doped crystals missed measurements by more, nearly always falling short, and sometimes had the wrong sign.", "The highest power factor is sought among the dopings of 10¹⁷ to 10²¹ per cm³ that give the coefficient the carriers' own sign, and leave the Fermi level within 0.5 eV of the gap.", "Doping only moves the Fermi level in the static crystal's bands, which is crude at 10²¹ per cm³. Phonon drag and polarons are left out, and whether the crystal can be so doped or so heated isn't calculated."], "caution": "Some of these results are doubtful; see the notes after them.", "structure": {"cell": {"a": 7.766, "b": 10.853, "c": 7.838}, "sites": [["Rb", "4a", 0, 0.0802, 0], ["Rb", "4a", 0, 0.402, 0.2209], ["Se", "4a", 0, 0.2893, 0.6699], ["Se", "8b", 0.2411, 0.3377, 0.8473]], "relaxed_in": "r²SCAN+rVV10", "starting_structure": "a measured one from the Crystallography Open Database"}, "values": {"net_doping_per_cm3": [1e+18, 1e+19, 1e+20, 1e+21], "seebeck_coefficient_microvolt_per_K": {"300 K": [-464, -269, -104, -18], "600 K": [-556, -359, -174, -37], "900 K": [-606, -408, -216, -56]}, "seebeck_coefficient_with_scattering_by_density_of_states_microvolt_per_K": {"300 K": [-413, -221, -66, -9], "600 K": [-503, -307, -129, -20], "900 K": [-557, -360, -174, -32]}, "seebeck_coefficient_by_axis_microvolt_per_K": {"a": {"300 K": [-464, -269, -105, -18], "600 K": [-556, -359, -174, -36], "900 K": [-606, -409, -217, -54]}, "b": {"300 K": [-461, -265, -87, 3], "600 K": [-525, -327, -131, 3], "900 K": [-557, -359, -160, -14]}, "c": {"300 K": [-464, -270, -105, -18], "600 K": [-557, -360, -176, -39], "900 K": [-609, -411, -219, -60]}}, "conductivity_over_relaxation_time_1e18_per_ohm_m_s": {"300 K": [0.061, 0.61, 5.8, 43], "600 K": [0.057, 0.57, 5.5, 42], "900 K": [0.054, 0.54, 5.2, 41]}, "conductivity_over_relaxation_time_by_axis_1e18_per_ohm_m_s": {"a": {"300 K": [0.12, 1.2, 11, 83], "600 K": [0.11, 1.1, 11, 81], "900 K": [0.1, 1.0, 10, 78]}, "b": {"300 K": [0.0055, 0.055, 0.5, 0.81], "600 K": [0.0046, 0.045, 0.39, 0.83], "900 K": [0.0035, 0.035, 0.3, 0.85]}, "c": {"300 K": [0.061, 0.61, 5.8, 45], "600 K": [0.058, 0.57, 5.6, 44], "900 K": [0.054, 0.54, 5.3, 43]}}, "undoped_seebeck_coefficient_microvolt_per_K": {"900 K": -797}, "undoped_seebeck_coefficient_with_scattering_by_density_of_states_microvolt_per_K": {"900 K": -892}, "undoped_seebeck_coefficient_by_axis_microvolt_per_K": {"a": {"900 K": -871}, "b": {"900 K": -311}, "c": {"900 K": -708}}, "undoped_conductivity_over_relaxation_time_1e18_per_ohm_m_s": {"900 K": 0.001}, "undoped_conductivity_over_relaxation_time_by_axis_1e18_per_ohm_m_s": {"a": {"900 K": 0.0019}, "b": {"900 K": 8.7e-05}, "c": {"900 K": 0.0011}}, "undoped_carriers_of_each_sign_per_cm3": {"900 K": 1.7e+16}, "fermi_level_above_the_conduction_band_bottom_eV": {"300 K": [-0.07, -0.01, 0.09, 0.41], "600 K": [-0.21, -0.08, 0.06, 0.4], "900 K": [-0.36, -0.18, 0.02, 0.39]}, "conductivity_mass_in_electron_masses": {"300 K": [0.46, 0.46, 0.48, 0.66], "600 K": [0.49, 0.49, 0.51, 0.67], "900 K": [0.52, 0.52, 0.54, 0.7]}, "seebeck_mass_in_electron_masses": {"300 K": [0.79, 0.8, 0.82, 0.59], "600 K": [0.81, 0.81, 0.82, 0.61], "900 K": [0.8, 0.8, 0.79, 0.63]}, "highest_power_factor_over_relaxation_time_1e10_W_per_m_K2_s": {"300 K": 6.5, "600 K": 17, "900 K": 27}, "doping_at_that_power_factor_per_cm3": {"300 K": 7e+19, "600 K": 2e+20, "900 K": 2e+20}, "seebeck_coefficient_at_that_power_factor_microvolt_per_K": {"300 K": -129, "600 K": -144, "900 K": -160}, "gap_of_these_bands_eV": 1.55}, "ground_state": {"method": "r²SCAN+rVV10", "program": "dft", "energy_above_hull_meV_per_atom": 0, "magnetic_order": "none"}, "notes_on_the_results": {"notes": ["The bands are r²SCAN's, corrected by a fit to HSE06's own levels at 38 k-points. Near the edges the fit misses a point that is left out of it by about 3 meV, on average.", "The bands have a gap of 1.55 eV, against a gap of 0.97 eV in r²SCAN with spin–orbit coupling.", "Within 0.3 eV of their bottom, the conduction bands have minima at the zone-boundary point k = (0, 1, 0) (one valley). Here k is in the reciprocal axes of the conventional cell. Valleys with a barrier of under 15 meV between them count as one.", "The undoped values hang on the gap, and the coefficient above all on the assumption that electrons and holes have the same relaxation time. At 900 K they hold only for a perfect crystal, since a real one's defects can outnumber so few carriers. At 900 K the coefficient can be tens of μV/K off, since the sums count no state over 18 kT from the Fermi level. At 300 and 600 K the gap is too wide for the sums to give them.", "The values without an axis are for grains of all orientations side by side. It can conduct under 5% as well along b as it does at best, so the coefficient there is of little use.", "The remaining notes are on the crystal's structure and ground state.", "At its size, the gap in r²SCAN+rVV10 is typically 20 to 40% too narrow, by our tests, and can be under half the real one."]}, "run_times": {"this_property": ["r²SCAN single point, 2 runs (10 atoms): 8 s (32 k-points) and 18 s (128 k-points) on 4 vCPUs (AMD EPYC).", "r²SCAN single point with band energies (10 atoms, 72 k-points, bands at 76 k-points): 14 s on 16 vCPUs (AMD EPYC).", "r²SCAN single point with band energies, 2 runs (10 atoms, 72 k-points): 18 s (bands at 17 k-points) and 29 s (bands at 27 k-points) on 4 vCPUs (AMD EPYC).", "r²SCAN+SOC single point with band energies, 6 runs (10 atoms, 60 k-points): from 16 s (bands at 4 k-points) to 56 s (bands at 111 k-points) on 16 vCPUs (AMD EPYC), summing to 3.7 min.", "Gaussian-process model of a hybrid's correction to the bands, 3 runs: 2 s each on 4 vCPUs (Intel Xeon), summing to 6 s.", "HSE06+SOC single point with band energies, 4 runs (10 atoms, 3×3×3 k-mesh, light settings): from 1.8 min (bands at 6 k-points) to 2.1 min (bands at 9 k-points) on 32 vCPUs (AMD EPYC), summing to 8.0 min.", "BoltzTraP2, band interpolation and Boltzmann transport (10 atoms, 14 bands, 243 irreducible k-points): 5 s on 4 vCPUs (Intel Xeon).", "BoltzTraP2, band interpolation and search for valleys (10 atoms, 14 bands, 243 irreducible k-points): 3 s on 4 vCPUs (Intel Xeon).", "Together these used 5.4 vCPU-hours."]}}